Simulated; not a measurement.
{"formula": "Sc2Mg2Cu2AgZn", "space_group": "P-4m2", "property": "optical response and colour of a metal", "method": {"name": "r²SCAN", "program": "dft", "known_error": "In our tests on 21 metals, its reflectance near 633 nm missed the measured one by 4 percentage points in the median, but by 19 to 28 in copper, TiN and AuAl₂, and in an earlier test by 38 in VN."}, "notes": ["The spectrum is that of independent particles, without local fields or spin–orbit coupling. The free electrons' damping isn't calculated, but taken as 0.1 eV. The transitions between bands are smeared by 0.1 eV, and their lifetimes, which would smooth peaks and dips, are left out.", "A reflectance is a flat surface's at normal incidence, and the colour is that of its mirror reflection in daylight. They and ε are means over polarisations. The film is free-standing and has that mean ε, and the sunlight is AM1.5G. The sphere is far smaller than the wavelength, and a value for a range is a mean over photon energy. The dip is the lowest clear local minimum from 390 to 750 nm, and its place is only rough.", "r²SCAN puts the filled d bands of Cu too high, so any transitions from them begin too low, in a true metal by some tenths of an eV.", "The lowest plasmon is taken as the first energy at which ε₁ rises through zero with an ε₂ under 2, or under 5 if that zero is sharp. The strongest peak of energy loss can lie far higher. Over 8 eV ε₁ often grazes zero, so the plasmon can be many eV wide, and another zero could have counted. Its energy hasn't been tested against measurement."], "values": {"unscreened_plasma_energy_of_free_electrons_eV": 4.96, "polarisation_of_plasmon_and_onset": "none, as they are those of the mean ε", "lowest_plasmon_eV": 12.45, "interband_onset_eV": null, "reflectance_percent": {"450 nm": 38, "550 nm": 45, "633 nm": 57, "650 nm": 61}, "permittivity_at_633_nm": {"ε1": -5.4, "ε2": 7.6}, "dip_in_reflectance": {"wavelength_nm": 450, "reflectance_percent": 38}, "interband_ε2": {"0.5 eV": 87, "0.75 eV": 45, "1 eV": 28, "1.25 eV": 19, "1.5 eV": 11, "2 eV": 7.4, "3 eV": 11, "5 eV": 9.3}, "plasmonic_quality_−ε1/ε2_at_633_nm": 0.71, "colour_CIELAB": {"L*": 74, "a*": 6, "b*": 9, "C*": 11}, "sunlight_absorbed_by_an_opaque_piece_percent": 35, "daylight_through_a_10_nm_film_percent": 46, "width_of_hyperbolic_range_eV": 0.0, "absorption_of_a_small_sphere_in_water_um2_per_um3": {"400 to 700 nm": 27, "700 to 1350 nm": 4.9}, "mean_interband_ε2_from_800_to_2500_nm": 33}, "structure": {"cell": {"a": 4.584, "c": 6.507}, "sites": [["Sc", "2g", 0, 0.5, 0.256], ["Mg", "2g", 0, 0.5, 0.7482], ["Cu", "1a", 0, 0, 0], ["Cu", "1c", 0.5, 0.5, 0.5], ["Ag", "1b", 0.5, 0.5, 0], ["Zn", "1d", 0, 0, 0.5]], "relaxed_in": "r²SCAN", "starting_structure": "a calculated one from the Open Quantum Materials Database"}, "ground_state": {"method": "r²SCAN", "program": "dft", "energy_above_hull_meV_per_atom": 25, "magnetic_order": "none"}, "notes_on_the_results": {"notes": ["The free electrons' plasma energy is 4.96 eV (5.0 across c and 4.9 along c). The mean ε₁ first rises through zero at 2.65 eV, but with an ε₂ of 8.2 that is too damped to count as a plasmon. The lowest zero that is sharp, or has little loss, is the plasmon at 12.45 eV.", "Up to 8 eV, the mean ε₂ of the transitions between bands has local peaks of 11 at 3.0 eV and 9.6 at 5.1 eV. It is already over 1 at 0.3 eV, the lowest energy that is looked at, so no onset is given. A clear window, in which it stays under 1 just above the plasmon, is looked for only where the plasmon lies under 5 eV.", "The absorption of a small sphere of it in water has no strong, clear peak between 0.5 and 5 eV. The sphere's plasmon needs ε₁ near −3.5 and a small ε₂.", "From 3.02 eV to 3.10 eV, ε₁ is negative for one polarisation and positive for another, and that is the widest of several such stretches. But to count as hyperbolic it has to be larger in size than ε₂ in both, and no such range is 0.05 eV wide. Within that stretch it comes nearest at 3.06 eV, where ε is −0.57 + 11i across c and 0.57 + 11i along c."]}, "run_times": {"this_property": ["r²SCAN single point with independent-particle optics (8 atoms, 490 k-points, 245-point k-mesh for the optics, 109 bands, k·p interpolation between the k-points): 77 s on 4 vCPUs (AMD EPYC)."]}}